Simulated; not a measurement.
{"formula": "K2LiInF6", "space_group": "Fm-3m", "property": "spin–orbit splittings at the band edges", "method": {"name": "r²SCAN with spin–orbit coupling", "program": "dft", "known_error": "In our tests on 11 semiconductors with no atom heavier than tellurium, r²SCAN's split-off energies were typically 5% under the measured ones (in Carrier and Wei, arXiv:cond-mat/0403409), while its gaps are usually too narrow, and its spin splittings have had only one test against measurement (Sakano et al., arXiv:1205.3005)."}, "notes": ["The bands, and so the gap, were made self-consistent with spin–orbit coupling, with no atom moved.", "The crystal has an inversion, which with time reversal keeps every level twofold, so no band's spins are split.", "The remaining notes are on the crystal's structure and ground state.", "The gap of a halide in r²SCAN is typically 25 to 35% too narrow, by our tests."], "structure": {"cell": {"a": 8.207}, "sites": [["K", "8c", 0.25, 0.25, 0.25], ["Li", "4a", 0, 0, 0], ["In", "4b", 0.5, 0.5, 0.5], ["F", "24e", 0.2477, 0, 0]], "relaxed_in": "r²SCAN", "starting_structure": "a calculated one from the Materials Project"}, "values": {"r²SCAN_gap_without_the_coupling_eV": 6.54, "r²SCAN_gap_with_the_coupling_eV": 6.53, "valence_top_at": "Γ", "conduction_bottom_at": "Γ", "valence_spin_splitting_meV": 0, "valence_spin_splitting_coefficient_α_eV_Å": 0, "conduction_spin_splitting_meV": 0, "conduction_spin_splitting_coefficient_α_eV_Å": 0}, "ground_state": {"method": "r²SCAN", "program": "dft", "energy_above_hull_meV_per_atom": 0, "magnetic_order": "none"}, "notes_on_the_results": {"notes": ["Without the coupling, the valence edge at Γ is a threefold level. With it, the second pair of levels there lies under 1 meV lower than the first, and the third 37 meV lower. The closest fit to one threefold level has a split-off energy of 37 meV. That doesn't count as a value, since without the coupling another level lies only 30 meV beyond it, and may be among those pairs.", "Without the coupling, the conduction edge isn't a threefold level that lies clear of the other bands, so it gets no split-off energy."]}, "run_times": {"this_property": ["r²SCAN+SOC single point with band energies (10 atoms, 4×4×4 k-mesh, with a search for the band edges over many further k-points): 6 s on 16 vCPUs (Intel Xeon)."]}}